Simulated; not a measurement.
{"formula": "Ra2YbBiO6", "space_group": "Fm-3m", "property": "refractive index and optical absorption", "method": {"name": "r²SCAN by independent particles, moved to HSE06's gap, without excitons, local fields, phonons or spin–orbit coupling", "program": "dft", "known_error": "We have no test on compounds of ytterbium, and in our tests on 54 other crystals with direct gaps over 1.2 eV, it missed the refractive index measured below the gap by 3% on average."}, "notes": ["Spin–orbit coupling, which is left out, splits a partly filled f shell, and may change the gap and this spectrum markedly.", "The onsets share the error of HSE06's gap. We have no test on such magnets, and in our tests on 44 magnetic insulators of 3d metals HSE06 missed the measured gap by 0.7 eV on average.", "The remaining notes are on the crystal's structure and ground state.", "Nearly all the compounds of Ra from which the hull is built are copies of like elements' compounds, so a missing competing phase is likelier than usual.", "r²SCAN binds trivalent Yb too weakly, by about 0.6 eV for each Yb atom beyond its usual error, and divalent YbCl₂ by 0.4, in our tests against measurement. It also puts Yb's filled 4f levels too high, which narrows the gap of a compound of divalent Yb or closes it.", "Beside the open 4f shell of trivalent Ce, Eu or Yb, the gap in r²SCAN usually opens at the 4f levels, and was 4 to 8 times too narrow in our tests on five oxides.", "With spin–orbit coupling a gap in r²SCAN is usually too narrow, so it needn't be nearer the real one than the gap without.", "r²SCAN can choose the wrong magnetic order, or give one to a crystal that really has none."], "caution": "Some of these results are doubtful; see the notes after them.", "values": {"refractive_index_at_long_wavelengths": 2.02, "electronic_permittivity": 4.06, "refractive_index_at_589_nm": 2.07, "abbe_number": 25, "onset_of_direct_absorption_at_1_per_μm_eV": 3.16, "onset_above_band_gap_eV": 0.01, "onset_of_direct_absorption_at_10_per_μm_eV": 4.64, "direct_absorption_at_589_nm_per_μm": 0, "efficiency_of_an_ideal_solar_cell_0.5_μm_thick_by_direct_absorption_percent": 2.7}, "structure": {"cell": {"a": 8.632}, "sites": [["Ra", "8c", 0.25, 0.25, 0.25], ["Yb", "4a", 0, 0, 0], ["Bi", "4b", 0.5, 0.5, 0.5], ["O", "24e", 0.2554, 0, 0]], "relaxed_in": "r²SCAN", "starting_structure": "a guess, made by putting other elements into another crystal's structure, with its cell estimated from like compounds, by learned potentials and a fit to DFT's volumes"}, "ground_state": {"method": "r²SCAN", "program": "dft", "energy_above_hull_meV_per_atom": 0, "magnetic_order": "antiferromagnetic", "kind_of_order_is_decided_in_this_method": false}, "notes_on_the_results": {"notes": ["The shift to HSE06's gap, of 2.28 eV, is probably set by d or f levels. It would then be false for the other transitions, and this spectrum far from the real one.", "Every transition is moved up by 2.28 eV, which makes the least direct gap 3.16 eV, as in HSE06. That is also its band gap.", "The transition across r²SCAN's least direct gap is forbidden or nearly so: its Kane energy 2|p|²/m is under 0.01 eV. No transition at that point up to 3.0 eV higher has a mean Kane energy of 1 eV.", "Some polarisation reaches 1 per μm at 3.16 eV, and at 3.25 eV all of them do, a spread of 0.09 eV.", "Up to 10 eV, the mean ε₂, smoothed by 0.1 eV, has peaks of 0.45 at 3.3 eV, 2.6 at 5.5 eV and 5.6 at 9.3 eV.", "Sunlight (AM1.5G) offers 1.2 mA/cm² above the band gap of 3.16 eV, of which a film 500 nm thick on a mirror, with no reflection at its front, absorbs 1.0. With only the radiative loss of a perfect absorber with that gap, a film's efficiency would be 2.7%. That is as uncertain as the absorption near the edge.", "The shift exceeds the gap that it corrects, so the strength of the absorption near the edge is uncertain. Where that absorption is strong, the index is uncertain too, even at long wavelengths. In a magnet one shift for all transitions is crude, and those within an ion's own shell, which colour many such crystals, are missing. Its magnetic order, with its orbitals, has less symmetry than the given structure, and so adds to any difference between polarisations. Domains, or warmth, would average that part out. With Bi, spin–orbit coupling could lower the edge by anything from almost nothing to about 1.2 eV, and no value from this spectrum is corrected for that. If p, d or f levels of Bi form a band edge, spin–orbit coupling mixes them, which can brighten a weak or forbidden transition, though not one that parity forbids, and can shrink the spread between polarisations. r²SCAN misplaces the f levels of Yb, so the transitions from or to them are unreliable.", "The order of its spins splits polarisations that the given structure makes alike, so the spread of the onsets is unsure, and the birefringence may owe something to that order.", "The remaining notes are on the crystal's structure and ground state.", "The crystal's relaxation began in space group C2/m with 10 atoms in the primitive cell, and ended within 0.03 Å of the higher symmetry of space group Fm-3m.", "The magnetic order is undecided, since the lowest states are too close to rank with confidence.", "The gap depends on the order: in r²SCAN and on the same k-points, another state, with a net moment of 1.0 μB per formula unit, has a gap that is 0.13 eV narrower."]}, "run_times": {"this_property": ["HSE06 single point with band energies (20 atoms, 18 k-points, bands at 6 k-points, spin-polarised): 45 min on 32 vCPUs (Intel Xeon).", "r²SCAN single point with independent-particle optics, 2 runs (20 atoms, 108 k-points, spin-polarised): 4.1 min (1 k-point for the optics, 57 empty bands) and 83 min (96 empty bands, k·p interpolation between the k-points) on 16 vCPUs (Intel Xeon).", "Together these used 47 vCPU-hours."]}}